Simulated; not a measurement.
{"formula": "DyCo2Ge2", "space_group": "I4/mmm", "property": "plasma frequency and Fermi velocity", "method": {"name": "r²SCAN", "program": "Our DFT code and BoltzTraP2 26.3.1", "known_error": "In our tests on 28 metals, its plasma frequencies missed the measured ones by 13% in the median and were mostly too high, most of all in the magnets Fe and FeSn, at 1.7 and 2.6 times the measured."}, "notes": ["BoltzTraP2 interpolated the bands from 620 irreducible k-points. The sums over the Fermi surface are at 300 K, without spin–orbit coupling, averaged over magnetic domains. The plasma frequency is Drude's, unscreened. All electrons are taken to have one mean free path λ, which isn't calculated. Correlations that make electrons heavier are left out.", "These are the figures of the magnetic order that is given, and can change much with that order.", "The remaining notes are on the crystal's structure and ground state.", "Dy is calculated as trivalent, with its 4f electrons held in the core, so their moment and levels are left out. Its PAW file is pslibrary's, regenerated with an added f projector that was set by agreement with VASP.", "r²SCAN can give a metal moments that are too large, or that the real one lacks, and can choose the wrong order."], "caution": "The crystal's structure or ground state is in some doubt; see the notes after the results.", "structure": {"cell": {"a": 3.996, "c": 9.828}, "sites": [["Dy", "2a", 0, 0, 0], ["Co", "4d", 0, 0.5, 0.25], ["Ge", "4e", 0, 0, 0.3698]], "relaxed_in": "r²SCAN", "starting_structure": "a calculated one from the Materials Project"}, "values": {"plasma_frequency_eV": 3.52, "rms_fermi_velocity_1e5_m_per_s": 3.91, "resistivity_times_mean_free_path_1e-16_ohm_m2": 16.3, "lowest_plasma_frequency_eV": 3.15, "highest_plasma_frequency_eV": 4.16, "resistivity_times_mean_free_path_along_best_axis_1e-16_ohm_m2": 12.5, "resistivity_times_mean_free_path_along_worst_axis_1e-16_ohm_m2": 19.3}, "ground_state": {"method": "r²SCAN", "program": "our DFT code", "energy_above_hull_meV_per_atom": 0, "magnetic_order_without_4f_moments": "antiferromagnetic"}, "notes_on_the_results": {"notes": ["The plasma frequency is 3.15 eV in the ab plane and 4.16 along c, with a root mean square of 3.52. On their own k-mesh, these sums have 0.49 states per eV and atom at the Fermi level.", "The resistivity times λ is 19.3 × 10⁻¹⁶ Ω m² in the ab plane and 12.5 along c, with a harmonic mean of 16.3.", "The remaining notes are on the crystal's structure and ground state.", "In its magnetic order, a distortion strains the crystal by up to 1.1%, which is averaged out in the structure that is given."]}, "run_times": {"this_property": ["Our DFT code, r²SCAN single point with band energies, 5 runs (10 atoms, 600 k-points, spin-polarised): from 24 s (bands at 98 k-points) to 42 s (bands at 620 k-points) on 16 vCPUs (AMD EPYC), summing to 2.7 min.", "BoltzTraP2, band interpolation and Boltzmann transport, 3 runs (10 atoms): from 5 s (12 bands, 98 irreducible k-points) to 7 s (12 bands, 620 irreducible k-points) on 4 vCPUs (Intel Xeon), summing to 18 s.", "Together these used 45 vCPU-minutes."]}}